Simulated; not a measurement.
{"formula": "Ni2Al9", "space_group": "P2_1/c", "property": "relaxed structure and formation energy", "method": {"name": "r²SCAN", "program": "dft", "known_error": "On alloys and other crystals with few anions or none in our tests, it missed measured formation enthalpies by 0.05 eV per atom and volumes by 1.5% on average. Its competing phases and elements may have used one too. Put on one zero, their energies agreed within 0.13 meV per atom in nine of ten, but about one magnetic run in fifty ended in another state."}, "notes": ["A learned potential took the relaxation's first steps, and DFT finished it. No distortion of lower symmetry was looked for, except any that an order of spins or orbitals brings, so the crystal may be unstable against one.", "The hull is built from a list of measured and predicted phases of these elements, in the same method. Most of those were relaxed by a learned potential and then loosely by DFT, which in a few left the potential's cell as it was.", "In our tests the cohesive energies of 22 transition metals missed by 0.4 eV per atom on average, and a compound carries its elements' errors in proportion.", "The states at the Fermi level are averaged over about 0.1 eV.", "A label such as Al1 counts that element's sites, in the structure's order.", "The formation energy is relative to ferromagnetic fcc Ni and fcc Al.", "Our list of phases has no other structure of this formula, so none was compared."], "values": {"formation_energy_eV_per_atom": -0.29, "energy_above_hull_meV_per_atom": 10, "cohesive_energy_eV_per_atom": 4.07, "band_gap_eV": 0.0, "states_at_fermi_level_per_eV_per_atom": 0.34, "unenhanced_sommerfeld_coefficient_mJ_per_K2_per_mol_of_atoms": 0.79, "density_g_per_cm3": 3.66, "volume_Å3_per_atom": 14.85, "magnetic_order": "none", "dimensions_of_bonding": 3, "is_polar": false, "nearest_neighbours_Å": {"Ni–Al": 2.41}, "neighbours": {"Ni": "9 Al at 2.41 to 2.50 Å", "Al1": "2 Ni at 2.41 Å (180° apart) and 8 Al at 2.69 to 2.76 Å", "Al2": "2 Ni at 2.42 and 2.46 Å and 8 Al at 2.69 to 3.01 Å", "Al3": "2 Ni at 2.49 and 2.50 Å and 10 Al at 2.73 to 3.11 Å", "Al4": "2 Ni at 2.48 and 2.50 Å and 10 Al at 2.72 to 2.97 Å [distorted cuboctahedron]", "Al5": "2 Ni at 2.44 and 2.48 Å (138° apart) and 10 Al at 2.73 to 3.24 Å"}, "lowest_mixture_of_other_formulas": [{"formula": "NiAl3", "space_group": "Pnma", "share_of_atoms": 0.727, "formation_energy_eV_per_atom": -0.412, "structure_is_from": "the Materials Project"}, {"formula": "Al", "share_of_atoms": 0.273}], "energy_above_that_mixture_meV_per_atom": 10}, "structure": {"cell": {"a": 6.154, "b": 6.205, "c": 8.614, "beta": 96.62}, "sites": [["Ni", "4e", 0.2658, 0.1217, 0.8354], ["Al", "2a", 0, 0, 0], ["Al", "4e", 0.089, 0.7121, 0.2322], ["Al", "4e", 0.2076, 0.1109, 0.5443], ["Al", "4e", 0.3907, 0.7013, 0.4941], ["Al", "4e", 0.4035, 0.0264, 0.2667]], "relaxed_in": "r²SCAN", "before_relaxation": {"source": "a guess, made by putting other elements into another crystal's structure, and relaxing or resizing it with learned potentials", "space_group": "P2_1/c", "cell": {"a": 6.154, "b": 6.24, "c": 8.55, "beta": 95.42}, "sites": [["Ni", "4e", 0.2663, 0.1221, 0.8332], ["Al", "2a", 0, 0, 0], ["Al", "4e", 0.0898, 0.7111, 0.2316], ["Al", "4e", 0.205, 0.1115, 0.5424], ["Al", "4e", 0.3921, 0.6984, 0.4949], ["Al", "4e", 0.4049, 0.026, 0.2692]]}}, "notes_on_the_results": {"notes": ["The relaxed crystal is itself among the listed phases, one built by analogy with a form of Fe₂Al₉.", "No lower state came from starting with parallel or opposed spins."]}, "run_times": {"relaxation_and_ground_state": ["The learned potential PET-OMat, first guess at the structure, which DFT may not use (22 atoms): 9 s on 4 vCPUs (Intel Xeon).", "r²SCAN single point, 12 runs: from 7 s (22 atoms, 96 k-points, light settings) to 16 s (44 atoms, 60 k-points, spin-polarised, light settings) on 16 vCPUs (AMD EPYC), summing to 2.5 min.", "r²SCAN relaxation, 2 runs (22 atoms): 14 s (120 k-points, 7 steps) and 24 s (280 k-points, 6 steps) on 16 vCPUs (AMD EPYC).", "r²SCAN single point with band energies (22 atoms, 150 k-points, bands at 218 k-points): 18 s on 16 vCPUs (AMD EPYC).", "Together these used 55 vCPU-minutes."]}}